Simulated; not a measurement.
{"material": "amorphous Nb₀.₇Zr₀.₃O₂.₃₅ on GaN", "family": "amorphous insulators on GaN and silicon carbide", "design": {"channel": "GaN", "host": "Nb", "guest": "Zr", "share": 0.3, "nitrogen": 0}, "what": "one periodic stack of amorphous Nb₀.₇Zr₀.₃O₂.₃₅ and GaN(0001), with two interfaces", "formula": "Ga120Nb22Zr9H18N120O82", "method": "Quenched from the melt with the learned potential PET-MAD, and partly relaxed in r²SCAN with the channel's inner planes held. The barriers use this stack's line-up, HSE06 edges for the channel, and dielectric-dependent PBE0 edges for the vibrating glass. The channel is two mirrored halves, whose backs are capped with hydrogen and face each other across a gap.", "check_against_measurements": {"summary": "Barriers for holes were compared with 18 photoemission values from three groups, mostly of simple oxides on GaN. A change of insulator within one group's values was 0.63 eV off, against 1.03 eV for predicting no change, but among the metal oxides alone it was hardly better than predicting no change. Barriers for electrons failed the same check (1.6 eV off, no better than no change), and oxynitrides, the interface's own dipole and the other properties are unchecked.", "properties": {"barrier for holes": {"bar": "missed, with an error in a change of 0.63 eV, where 0.5 was allowed and predicting no change gives 1.03", "least_change_taken_as_resolved": "0.65 eV"}}, "failed": {"barrier for electrons": "an error in a change of 1.63 eV, against a bar of 0.50 and 1.60 for predicting no change"}}, "known_limit": "Against 12 measured cases on GaN and SiC, ten of this method's conduction edges were within about 0.8 eV, as often high as low. MgO's was about 3 eV too low, and that of an oxide of Al and Ti 1.5 eV too high. So a change in the barrier for electrons between insulators was no better than predicting none.", "caveats": ["By our own rule, a cell is partly crystallised if its cations' strongest Bragg peak is over half a perfect crystal's. Glassy ones have 0.15 to 0.4 of it, and some lie between.", "The hybrid's gaps of these glasses can miss those of real films by about 2 eV either way. Silica's is 9.9 eV against a measured 8.9 (Afanas'ev and Stesmans, 2000), and MgO's barriers on GaN are 2.3 eV for holes and 0.1 for electrons, against a measured 1.2 and 2.8 (Supardan and colleagues, 2019)."], "quench_ps": 13.8, "partly_crystallised": false, "strongest_bragg_peak_of_the_cations": 0.226, "barriers_ev": {"electrons": 0.782, "holes": 1.381}, "r2scan_gap_at_one_k_point_ev": 2.394, "largest_force_left_ev_angstrom": 0.081, "structure_from_learned_potential": {"lattice_angstrom": [[9.567, 5.524, 0.0], [-9.567, 5.524, 0.0], [0.0, 0.0, 47.924]], "sites_fractional": [["Ga", 0.9999, 0.4993, 0.5869], ["Ga", 0.1628, 0.8284, 0.5857], ["Ga", 0.9997, 0.0018, 0.5836], ["Ga", 0.1608, 0.3315, 0.5872], ["Ga", 0.3313, 0.6643, 0.5841], ["Ga", 0.3283, 0.1654, 0.5826], ["Ga", 0.5006, 0.4999, 0.5844], ["Ga", 0.6645, 0.8341, 0.5852], ["Ga", 0.5012, 0.9996, 0.5844], ["Ga", 0.6629, 0.3319, 0.5852], ["Ga", 0.8322, 0.6658, 0.5856], ["Ga", 0.8321, 0.1695, 0.5857], ["N", 0.1645, 0.6641, 0.5714], ["N", 0.3308, 0.9971, 0.5729], ["N", 0.163, 0.1686, 0.5713], ["N", 0.3305, 0.4959, 0.5728], ["N", 0.4981, 0.8311, 0.5719], ["N", 0.4983, 0.3318, 0.5709], ["N", 0.6661, 0.6674, 0.5719], ["N", 0.831, 0.0024, 0.572], ["N", 0.666, 0.1682, 0.5713], ["N", 0.8319, 0.4989, 0.5734], ["N", 0.9995, 0.8327, 0.5718], ["N", 0.998, 0.334, 0.572], ["Ga", 0.1658, 0.6659, 0.5312], ["Ga", 0.3328, 0.9989, 0.5314], ["Ga", 0.1656, 0.1675, 0.5309], ["Ga", 0.3324, 0.4987, 0.5316], ["Ga", 0.5, 0.8329, 0.5311], ["Ga", 0.5004, 0.3335, 0.5307], ["Ga", 0.6669, 0.6669, 0.5313], ["Ga", 0.8327, 0.0008, 0.5313], ["Ga", 0.6673, 0.1675, 0.5311], ["Ga", 0.8337, 0.4998, 0.5319], ["Ga", 0.0001, 0.833, 0.5313], ["Ga", 0.9999, 0.3336, 0.5317], ["N", 0.0, 0.5, 0.5179], ["N", 0.1667, 0.8333, 0.5179], ["N", 0.0, 0.0, 0.5179], ["N", 0.1667, 0.3333, 0.5179], ["N", 0.3333, 0.6667, 0.5179], ["N", 0.3333, 0.1667, 0.5179], ["N", 0.5, 0.5, 0.5179], ["N", 0.6667, 0.8333, 0.5179], ["N", 0.5, 0.0, 0.5179], ["N", 0.6667, 0.3333, 0.5179], ["N", 0.8333, 0.6667, 0.5179], ["N", 0.8333, 0.1667, 0.5179], ["Ga", 0.0, 0.5, 0.4771], ["Ga", 0.1667, 0.8333, 0.4771], ["Ga", 0.0, 0.0, 0.4771], ["Ga", 0.1667, 0.3333, 0.4771], ["Ga", 0.3333, 0.6667, 0.4771], ["Ga", 0.3333, 0.1667, 0.4771], ["Ga", 0.5, 0.5, 0.4771], ["Ga", 0.6667, 0.8333, 0.4771], ["Ga", 0.5, 0.0, 0.4771], ["Ga", 0.6667, 0.3333, 0.4771], ["Ga", 0.8333, 0.6667, 0.4771], ["Ga", 0.8333, 0.1667, 0.4771], ["N", 0.1667, 0.6667, 0.4637], ["N", 0.3333, 1.0, 0.4637], ["N", 0.1667, 0.1667, 0.4637], ["N", 0.3333, 0.5, 0.4637], ["N", 0.5, 0.8333, 0.4637], ["N", 0.5, 0.3333, 0.4637], ["N", 0.6667, 0.6667, 0.4637], ["N", 0.8333, 1.0, 0.4637], ["N", 0.6667, 0.1667, 0.4637], ["N", 0.8333, 0.5, 0.4637], ["N", 0.0, 0.8333, 0.4637], ["N", 1.0, 0.3333, 0.4637], ["Ga", 0.1667, 0.6667, 0.4229], ["Ga", 0.3333, 1.0, 0.4229], ["Ga", 0.1667, 0.1667, 0.4229], ["Ga", 0.3333, 0.5, 0.4229], ["Ga", 0.5, 0.8333, 0.4229], ["Ga", 0.5, 0.3333, 0.4229], ["Ga", 0.6667, 0.6667, 0.4229], ["Ga", 0.8333, 1.0, 0.4229], ["Ga", 0.6667, 0.1667, 0.4229], ["Ga", 0.8333, 0.5, 0.4229], ["Ga", 0.0, 0.8333, 0.4229], ["Ga", 1.0, 0.3333, 0.4229], ["N", 0.0, 0.5, 0.4095], ["N", 0.1667, 0.8333, 0.4095], ["N", 0.0, 0.0, 0.4095], ["N", 0.1667, 0.3333, 0.4095], ["N", 0.3333, 0.6667, 0.4095], ["N", 0.3333, 0.1667, 0.4095], ["N", 0.5, 0.5, 0.4095], ["N", 0.6667, 0.8333, 0.4095], ["N", 0.5, 0.0, 0.4095], ["N", 0.6667, 0.3333, 0.4095], ["N", 0.8333, 0.6667, 0.4095], ["N", 0.8333, 0.1667, 0.4095], ["Ga", 0.0, 0.5, 0.3687], ["Ga", 0.1667, 0.8333, 0.3687], ["Ga", 0.0, 0.0, 0.3687], ["Ga", 0.1667, 0.3333, 0.3687], ["Ga", 0.3333, 0.6667, 0.3687], ["Ga", 0.3333, 0.1667, 0.3687], ["Ga", 0.5, 0.5, 0.3687], ["Ga", 0.6667, 0.8333, 0.3687], ["Ga", 0.5, 0.0, 0.3687], ["Ga", 0.6667, 0.3333, 0.3687], ["Ga", 0.8333, 0.6667, 0.3687], ["Ga", 0.8333, 0.1667, 0.3687], ["N", 0.1667, 0.6667, 0.3553], ["N", 0.3333, 1.0, 0.3553], ["N", 0.1667, 0.1667, 0.3553], ["N", 0.3333, 0.5, 0.3553], ["N", 0.5, 0.8333, 0.3553], ["N", 0.5, 0.3333, 0.3553], ["N", 0.6667, 0.6667, 0.3553], ["N", 0.8333, 1.0, 0.3553], ["N", 0.6667, 0.1667, 0.3553], ["N", 0.8333, 0.5, 0.3553], ["N", 0.0, 0.8333, 0.3553], ["N", 1.0, 0.3333, 0.3553], ["H", 0.3333, 1.0, 0.334], ["H", 0.1667, 0.1667, 0.334], ["H", 0.3333, 0.5, 0.334], ["H", 0.5, 0.8333, 0.334], ["H", 0.6667, 0.6667, 0.334], ["H", 0.6667, 0.1667, 0.334], ["H", 0.8333, 0.5, 0.334], ["H", 0.0, 0.8333, 0.334], ["H", 1.0, 0.3333, 0.334], ["Ga", 0.0076, 0.5062, 0.0005], ["Ga", 0.1698, 0.8364, 0.0007], ["Ga", 0.0025, 0.0087, 0.9982], ["Ga", 0.1721, 0.3409, 0.9992], ["Ga", 0.3396, 0.6707, 0.0022], ["Ga", 0.3357, 0.1667, 0.9983], ["Ga", 0.5049, 0.5038, 0.0001], ["Ga", 0.6692, 0.8389, 0.0014], ["Ga", 0.5018, 0.0042, 0.001], ["Ga", 0.6706, 0.3341, 0.9981], ["Ga", 0.8357, 0.6691, 0.0011], ["Ga", 0.8349, 0.1699, 0.0017], ["N", 0.1724, 0.6722, 0.0145], ["N", 0.3347, 0.0033, 0.0141], ["N", 0.1728, 0.1729, 0.0123], ["N", 0.339, 0.5019, 0.014], ["N", 0.5032, 0.8392, 0.0144], ["N", 0.5037, 0.3351, 0.0115], ["N", 0.6696, 0.6706, 0.0139], ["N", 0.8354, 0.003, 0.014], ["N", 0.6683, 0.1712, 0.014], ["N", 0.8367, 0.5, 0.0129], ["N", 0.0021, 0.8395, 0.0122], ["N", 0.0041, 0.3379, 0.0136], ["Ga", 0.1673, 0.6675, 0.0547], ["Ga", 0.3337, 0.0008, 0.0543], ["Ga", 0.1678, 0.1675, 0.0533], ["Ga", 0.3337, 0.4993, 0.0543], ["Ga", 0.5005, 0.8343, 0.0547], ["Ga", 0.5004, 0.3331, 0.0532], ["Ga", 0.6669, 0.667, 0.0543], ["Ga", 0.834, 0.0003, 0.0543], ["Ga", 0.6668, 0.1676, 0.0543], ["Ga", 0.8334, 0.4989, 0.0538], ["Ga", 0.0005, 0.8349, 0.0536], ["Ga", 0.0011, 0.3342, 0.0541], ["N", 0.0, 0.5, 0.0675], ["N", 0.1667, 0.8333, 0.0675], ["N", 0.0, 0.0, 0.0675], ["N", 0.1667, 0.3333, 0.0675], ["N", 0.3333, 0.6667, 0.0675], ["N", 0.3333, 0.1667, 0.0675], ["N", 0.5, 0.5, 0.0675], ["N", 0.6667, 0.8333, 0.0675], ["N", 0.5, 0.0, 0.0675], ["N", 0.6667, 0.3333, 0.0675], ["N", 0.8333, 0.6667, 0.0675], ["N", 0.8333, 0.1667, 0.0675], ["Ga", 0.0, 0.5, 0.1084], ["Ga", 0.1667, 0.8333, 0.1084], ["Ga", 0.0, 0.0, 0.1084], ["Ga", 0.1667, 0.3333, 0.1084], ["Ga", 0.3333, 0.6667, 0.1084], ["Ga", 0.3333, 0.1667, 0.1084], ["Ga", 0.5, 0.5, 0.1084], ["Ga", 0.6667, 0.8333, 0.1084], ["Ga", 0.5, 0.0, 0.1084], ["Ga", 0.6667, 0.3333, 0.1084], ["Ga", 0.8333, 0.6667, 0.1084], ["Ga", 0.8333, 0.1667, 0.1084], ["N", 0.1667, 0.6667, 0.1217], ["N", 0.3333, 1.0, 0.1217], ["N", 0.1667, 0.1667, 0.1217], ["N", 0.3333, 0.5, 0.1217], ["N", 0.5, 0.8333, 0.1217], ["N", 0.5, 0.3333, 0.1217], ["N", 0.6667, 0.6667, 0.1217], ["N", 0.8333, 1.0, 0.1217], ["N", 0.6667, 0.1667, 0.1217], ["N", 0.8333, 0.5, 0.1217], ["N", 0.0, 0.8333, 0.1217], ["N", 1.0, 0.3333, 0.1217], ["Ga", 0.1667, 0.6667, 0.1626], ["Ga", 0.3333, 1.0, 0.1626], ["Ga", 0.1667, 0.1667, 0.1626], ["Ga", 0.3333, 0.5, 0.1626], ["Ga", 0.5, 0.8333, 0.1626], ["Ga", 0.5, 0.3333, 0.1626], ["Ga", 0.6667, 0.6667, 0.1626], ["Ga", 0.8333, 1.0, 0.1626], ["Ga", 0.6667, 0.1667, 0.1626], ["Ga", 0.8333, 0.5, 0.1626], ["Ga", 0.0, 0.8333, 0.1626], ["Ga", 1.0, 0.3333, 0.1626], ["N", 0.0, 0.5, 0.1759], ["N", 0.1667, 0.8333, 0.1759], ["N", 0.0, 0.0, 0.1759], ["N", 0.1667, 0.3333, 0.1759], ["N", 0.3333, 0.6667, 0.1759], ["N", 0.3333, 0.1667, 0.1759], ["N", 0.5, 0.5, 0.1759], ["N", 0.6667, 0.8333, 0.1759], ["N", 0.5, 0.0, 0.1759], ["N", 0.6667, 0.3333, 0.1759], ["N", 0.8333, 0.6667, 0.1759], ["N", 0.8333, 0.1667, 0.1759], ["Ga", 0.0, 0.5, 0.2168], ["Ga", 0.1667, 0.8333, 0.2168], ["Ga", 0.0, 0.0, 0.2168], ["Ga", 0.1667, 0.3333, 0.2168], ["Ga", 0.3333, 0.6667, 0.2168], ["Ga", 0.3333, 0.1667, 0.2168], ["Ga", 0.5, 0.5, 0.2168], ["Ga", 0.6667, 0.8333, 0.2168], ["Ga", 0.5, 0.0, 0.2168], ["Ga", 0.6667, 0.3333, 0.2168], ["Ga", 0.8333, 0.6667, 0.2168], ["Ga", 0.8333, 0.1667, 0.2168], ["N", 0.1667, 0.6667, 0.2301], ["N", 0.3333, 1.0, 0.2301], ["N", 0.1667, 0.1667, 0.2301], ["N", 0.3333, 0.5, 0.2301], ["N", 0.5, 0.8333, 0.2301], ["N", 0.5, 0.3333, 0.2301], ["N", 0.6667, 0.6667, 0.2301], ["N", 0.8333, 1.0, 0.2301], ["N", 0.6667, 0.1667, 0.2301], ["N", 0.8333, 0.5, 0.2301], ["N", 0.0, 0.8333, 0.2301], ["N", 1.0, 0.3333, 0.2301], ["H", 0.3333, 1.0, 0.2514], ["H", 0.1667, 0.1667, 0.2514], ["H", 0.3333, 0.5, 0.2514], ["H", 0.5, 0.8333, 0.2514], ["H", 0.6667, 0.6667, 0.2514], ["H", 0.6667, 0.1667, 0.2514], ["H", 0.8333, 0.5, 0.2514], ["H", 0.0, 0.8333, 0.2514], ["H", 1.0, 0.3333, 0.2514], ["O", 0.8646, 0.8689, 0.677], ["O", 0.4778, 0.1635, 0.6625], ["O", 0.113, 0.5056, 0.673], ["O", 0.0213, 0.5043, 0.6253], ["O", 0.7051, 0.68, 0.9194], ["O", 0.8326, 0.9596, 0.8699], ["O", 0.1419, 0.1614, 0.7211], ["Nb", 0.5457, 0.6776, 0.9405], ["O", 0.6022, 0.0481, 0.68], ["Nb", 0.6505, 0.163, 0.6462], ["O", 0.1203, 0.3202, 0.6252], ["O", 0.8204, 0.632, 0.9638], ["Nb", 0.5801, 0.3162, 0.8745], ["O", 0.0962, 0.0794, 0.8511], ["O", 0.8279, 0.1828, 0.9638], ["O", 0.6293, 0.3099, 0.6244], ["O", 0.2611, 0.7464, 0.9171], ["Nb", 0.3161, 0.9881, 0.9387], ["O", 0.4601, 0.916, 0.8593], ["Zr", 0.4521, 0.0907, 0.7526], ["O", 0.1537, 0.7897, 0.6235], ["O", 0.6257, 0.2091, 0.8384], ["O", 0.4389, 0.4888, 0.8035], ["Nb", 0.5697, 0.0284, 0.8245], ["O", 0.4035, 0.1655, 0.7155], ["Nb", 0.749, 0.4274, 0.8205], ["O", 0.6733, 0.3304, 0.9574], ["O", 0.1651, 0.3713, 0.9612], ["O", 0.8281, 0.2015, 0.6243], ["O", 0.1922, 0.8515, 0.9624], ["Nb", 0.4919, 0.404, 0.777], ["O", 0.0568, 0.5732, 0.8744], ["O", 0.2332, 0.9365, 0.7581], ["O", 0.3631, 0.6571, 0.9644], ["O", 0.5058, 0.0251, 0.963], ["O", 0.737, 0.0314, 0.8227], ["O", 0.5772, 0.4215, 0.9043], ["O", 0.9649, 0.8585, 0.7307], ["O", 0.5456, 0.018, 0.6217], ["O", 0.868, 0.511, 0.9176], ["Zr", 0.9355, 0.1218, 0.8405], ["Nb", 0.3903, 0.9968, 0.689], ["O", 0.132, 0.4904, 0.7659], ["O", 0.6099, 0.8369, 0.9053], ["O", 0.9512, 0.2797, 0.8589], ["O", 0.6823, 0.2555, 0.8991], ["O", 0.5744, 0.4184, 0.8413], ["Nb", 0.7504, 0.7809, 0.8821], ["O", 0.4129, 0.8234, 0.81], ["O", 0.2505, 0.5243, 0.8248], ["O", 0.3708, 0.6649, 0.865], ["O", 0.669, 0.4299, 0.7849], ["O", 0.6458, 0.1921, 0.7363], ["Nb", 0.4537, 0.3139, 0.6418], ["Zr", 0.332, 0.3075, 0.7141], ["O", 0.3146, 0.3451, 0.8673], ["Zr", 0.6714, 0.1503, 0.9361], ["Nb", 0.2851, 0.7238, 0.8362], ["O", 0.1176, 0.1816, 0.9068], ["Nb", 0.0005, 0.3261, 0.6521], ["O", 0.5106, 0.4792, 0.6223], ["O", 0.3864, 0.2157, 0.774], ["O", 0.9785, 0.1856, 0.6765], ["O", 0.4784, 0.4534, 0.7411], ["O", 0.1082, 0.6661, 0.7237], ["O", 0.8095, 0.0376, 0.7239], ["Nb", 0.0769, 0.4367, 0.8028], ["O", 0.5305, 0.524, 0.9608], ["O", 0.6455, 0.8317, 0.963], ["O", 0.8358, 0.6844, 0.6241], ["O", 0.1832, 0.8211, 0.8496], ["O", 0.4134, 0.935, 0.7227], ["O", 0.258, 0.4588, 0.7159], ["O", 0.0652, 0.5542, 0.9634], ["O", 0.616, 0.6735, 0.8573], ["O", 0.989, 0.9899, 0.6219], ["Nb", 0.1924, 0.6703, 0.6444], ["O", 0.3837, 0.3494, 0.674], ["O", 0.3906, 0.6173, 0.9158], ["O", 0.3213, 0.6589, 0.6229], ["O", 0.5352, 0.0708, 0.7894], ["O", 0.9994, 0.0569, 0.9621], ["Zr", 0.957, 0.0188, 0.7074], ["O", 0.8464, 0.1819, 0.9133], ["Nb", 0.1983, 0.5711, 0.9384], ["Zr", 0.0106, 0.2073, 0.9389], ["O", 0.8643, 0.6195, 0.8218], ["O", 0.2231, 0.0104, 0.9085], ["O", 0.3389, 0.1402, 0.9596], ["O", 0.686, 0.8396, 0.6236], ["O", 0.4785, 0.9935, 0.9137], ["Nb", 0.9989, 0.6718, 0.8535], ["O", 0.8793, 0.38, 0.8059], ["O", 0.3154, 0.8216, 0.6695], ["O", 0.1901, 0.9374, 0.6943], ["O", 0.803, 0.4437, 0.8613], ["O", 0.0961, 0.6172, 0.819], ["Nb", 0.1218, 0.4974, 0.7251], ["O", 0.8114, 0.2947, 0.6702], ["O", 0.3125, 0.1839, 0.6208], ["O", 0.0444, 0.2559, 0.8075], ["O", 0.4038, 0.165, 0.8728], ["Nb", 0.123, 0.8453, 0.7287], ["Zr", 0.4198, 0.5114, 0.8449], ["Nb", 0.8405, 0.8414, 0.6392], ["O", 0.9011, 0.7464, 0.8747], ["Nb", 0.7265, 0.5078, 0.9355], ["O", 0.9502, 0.3486, 0.722], ["Zr", 0.7654, 0.1777, 0.7093], ["Nb", 0.2183, 0.1509, 0.8805], ["O", 0.0814, 0.4195, 0.9153], ["Zr", 0.9052, 0.3699, 0.8901], ["Nb", 0.436, 0.8163, 0.8953]]}, "structure_after_r2scan": {"lattice_angstrom": [[9.567, 5.524, 0.0], [-9.567, 5.524, 0.0], [0.0, 0.0, 47.924]], "sites_fractional": [["Ga", 0.999, 0.497, 0.5873], ["Ga", 0.1621, 0.8259, 0.5859], ["Ga", 0.9987, 0.9991, 0.5839], ["Ga", 0.1597, 0.3292, 0.5873], ["Ga", 0.3305, 0.662, 0.5845], ["Ga", 0.3273, 0.1637, 0.5831], ["Ga", 0.4997, 0.4975, 0.5852], ["Ga", 0.6641, 0.8319, 0.5853], ["Ga", 0.5008, 0.9972, 0.5844], ["Ga", 0.6615, 0.3294, 0.5855], ["Ga", 0.8316, 0.6638, 0.5855], ["Ga", 0.8313, 0.1676, 0.5857], ["N", 0.1639, 0.6618, 0.5716], ["N", 0.3304, 0.9955, 0.5731], ["N", 0.1621, 0.1665, 0.5715], ["N", 0.3299, 0.4939, 0.5731], ["N", 0.4973, 0.8286, 0.5719], ["N", 0.4974, 0.3298, 0.5712], ["N", 0.665, 0.6648, 0.572], ["N", 0.8305, 0.0006, 0.5721], ["N", 0.6653, 0.1665, 0.5714], ["N", 0.8311, 0.4964, 0.5735], ["N", 0.9993, 0.8308, 0.5718], ["N", 0.9975, 0.3324, 0.5721], ["Ga", 0.1658, 0.6656, 0.5313], ["Ga", 0.3327, 0.9988, 0.5316], ["Ga", 0.1657, 0.1675, 0.531], ["Ga", 0.3324, 0.4985, 0.5318], ["Ga", 0.4998, 0.8325, 0.5312], ["Ga", 0.5004, 0.3333, 0.5309], ["Ga", 0.6666, 0.6665, 0.5314], ["Ga", 0.8328, 0.0006, 0.5314], ["Ga", 0.6672, 0.1673, 0.5311], ["Ga", 0.8336, 0.4995, 0.532], ["Ga", 0.0001, 0.8328, 0.5313], ["Ga", 0.9999, 0.3336, 0.5317], ["N", 0.0, 0.5, 0.5179], ["N", 0.1667, 0.8333, 0.5179], ["N", 0.0, 0.0, 0.5179], ["N", 0.1667, 0.3333, 0.5179], ["N", 0.3333, 0.6667, 0.5179], ["N", 0.3333, 0.1667, 0.5179], ["N", 0.5, 0.5, 0.5179], ["N", 0.6667, 0.8333, 0.5179], ["N", 0.5, 0.0, 0.5179], ["N", 0.6667, 0.3333, 0.5179], ["N", 0.8333, 0.6667, 0.5179], ["N", 0.8333, 0.1667, 0.5179], ["Ga", 0.0, 0.5, 0.4771], ["Ga", 0.1667, 0.8333, 0.4771], ["Ga", 0.0, 0.0, 0.4771], ["Ga", 0.1667, 0.3333, 0.4771], ["Ga", 0.3333, 0.6667, 0.4771], ["Ga", 0.3333, 0.1667, 0.4771], ["Ga", 0.5, 0.5, 0.4771], ["Ga", 0.6667, 0.8333, 0.4771], ["Ga", 0.5, 0.0, 0.4771], ["Ga", 0.6667, 0.3333, 0.4771], ["Ga", 0.8333, 0.6667, 0.4771], ["Ga", 0.8333, 0.1667, 0.4771], ["N", 0.1667, 0.6667, 0.4637], ["N", 0.3333, 1.0, 0.4637], ["N", 0.1667, 0.1667, 0.4637], ["N", 0.3333, 0.5, 0.4637], ["N", 0.5, 0.8333, 0.4637], ["N", 0.5, 0.3333, 0.4637], ["N", 0.6667, 0.6667, 0.4637], ["N", 0.8333, 1.0, 0.4637], ["N", 0.6667, 0.1667, 0.4637], ["N", 0.8333, 0.5, 0.4637], ["N", 0.0, 0.8333, 0.4637], ["N", 1.0, 0.3333, 0.4637], ["Ga", 0.1667, 0.6667, 0.4229], ["Ga", 0.3333, 1.0, 0.4229], ["Ga", 0.1667, 0.1667, 0.4229], ["Ga", 0.3333, 0.5, 0.4229], ["Ga", 0.5, 0.8333, 0.4229], ["Ga", 0.5, 0.3333, 0.4229], ["Ga", 0.6667, 0.6667, 0.4229], ["Ga", 0.8333, 1.0, 0.4229], ["Ga", 0.6667, 0.1667, 0.4229], ["Ga", 0.8333, 0.5, 0.4229], ["Ga", 0.0, 0.8333, 0.4229], ["Ga", 1.0, 0.3333, 0.4229], ["N", 0.0, 0.5, 0.4095], ["N", 0.1667, 0.8333, 0.4095], ["N", 0.0, 0.0, 0.4095], ["N", 0.1667, 0.3333, 0.4095], ["N", 0.3333, 0.6667, 0.4095], ["N", 0.3333, 0.1667, 0.4095], ["N", 0.5, 0.5, 0.4095], ["N", 0.6667, 0.8333, 0.4095], ["N", 0.5, 0.0, 0.4095], ["N", 0.6667, 0.3333, 0.4095], ["N", 0.8333, 0.6667, 0.4095], ["N", 0.8333, 0.1667, 0.4095], ["Ga", 0.0, 0.5, 0.3687], ["Ga", 0.1667, 0.8333, 0.3687], ["Ga", 0.0, 0.0, 0.3687], ["Ga", 0.1667, 0.3333, 0.3687], ["Ga", 0.3333, 0.6667, 0.3687], ["Ga", 0.3333, 0.1667, 0.3687], ["Ga", 0.5, 0.5, 0.3687], ["Ga", 0.6667, 0.8333, 0.3687], ["Ga", 0.5, 0.0, 0.3687], ["Ga", 0.6667, 0.3333, 0.3687], ["Ga", 0.8333, 0.6667, 0.3687], ["Ga", 0.8333, 0.1667, 0.3687], ["N", 0.1667, 0.6667, 0.3553], ["N", 0.3333, 1.0, 0.3553], ["N", 0.1667, 0.1667, 0.3553], ["N", 0.3333, 0.5, 0.3553], ["N", 0.5, 0.8333, 0.3553], ["N", 0.5, 0.3333, 0.3553], ["N", 0.6667, 0.6667, 0.3553], ["N", 0.8333, 1.0, 0.3553], ["N", 0.6667, 0.1667, 0.3553], ["N", 0.8333, 0.5, 0.3553], ["N", 0.0, 0.8333, 0.3553], ["N", 1.0, 0.3333, 0.3553], ["H", 0.3333, 1.0, 0.334], ["H", 0.1667, 0.1667, 0.334], ["H", 0.3333, 0.5, 0.334], ["H", 0.5, 0.8333, 0.334], ["H", 0.6667, 0.6667, 0.334], ["H", 0.6667, 0.1667, 0.334], ["H", 0.8333, 0.5, 0.334], ["H", 0.0, 0.8333, 0.334], ["H", 1.0, 0.3333, 0.334], ["Ga", 0.0068, 0.5053, 0.0006], ["Ga", 0.1699, 0.8356, 0.0007], ["Ga", 0.0014, 0.0072, 0.9982], ["Ga", 0.171, 0.3396, 0.999], ["Ga", 0.3388, 0.6699, 0.0018], ["Ga", 0.335, 0.1659, 0.9983], ["Ga", 0.5043, 0.5027, 0.0001], ["Ga", 0.668, 0.8378, 0.0011], ["Ga", 0.501, 0.004, 0.0013], ["Ga", 0.6701, 0.3336, 0.9982], ["Ga", 0.8354, 0.6679, 0.0006], ["Ga", 0.8341, 0.1696, 0.0017], ["N", 0.1721, 0.6713, 0.0143], ["N", 0.3339, 0.0028, 0.0142], ["N", 0.1718, 0.1719, 0.0122], ["N", 0.3382, 0.5012, 0.0138], ["N", 0.5023, 0.8383, 0.0142], ["N", 0.5032, 0.3342, 0.0116], ["N", 0.6696, 0.6701, 0.0136], ["N", 0.8343, 0.0022, 0.0138], ["N", 0.6679, 0.171, 0.0141], ["N", 0.8361, 0.4995, 0.0129], ["N", 0.0019, 0.8382, 0.012], ["N", 0.0037, 0.3371, 0.0136], ["Ga", 0.1674, 0.6675, 0.0546], ["Ga", 0.3334, 0.0007, 0.0543], ["Ga", 0.1677, 0.1676, 0.0532], ["Ga", 0.3336, 0.4993, 0.0542], ["Ga", 0.5003, 0.8343, 0.0546], ["Ga", 0.5003, 0.3329, 0.0533], ["Ga", 0.6669, 0.6671, 0.0542], ["Ga", 0.8337, 0.0001, 0.0542], ["Ga", 0.6668, 0.1677, 0.0543], ["Ga", 0.8333, 0.499, 0.0538], ["Ga", 0.0003, 0.8346, 0.0535], ["Ga", 0.001, 0.3341, 0.0541], ["N", 0.0, 0.5, 0.0675], ["N", 0.1667, 0.8333, 0.0675], ["N", 0.0, 0.0, 0.0675], ["N", 0.1667, 0.3333, 0.0675], ["N", 0.3333, 0.6667, 0.0675], ["N", 0.3333, 0.1667, 0.0675], ["N", 0.5, 0.5, 0.0675], ["N", 0.6667, 0.8333, 0.0675], ["N", 0.5, 0.0, 0.0675], ["N", 0.6667, 0.3333, 0.0675], ["N", 0.8333, 0.6667, 0.0675], ["N", 0.8333, 0.1667, 0.0675], ["Ga", 0.0, 0.5, 0.1084], ["Ga", 0.1667, 0.8333, 0.1084], ["Ga", 0.0, 0.0, 0.1084], ["Ga", 0.1667, 0.3333, 0.1084], ["Ga", 0.3333, 0.6667, 0.1084], ["Ga", 0.3333, 0.1667, 0.1084], ["Ga", 0.5, 0.5, 0.1084], ["Ga", 0.6667, 0.8333, 0.1084], ["Ga", 0.5, 0.0, 0.1084], ["Ga", 0.6667, 0.3333, 0.1084], ["Ga", 0.8333, 0.6667, 0.1084], ["Ga", 0.8333, 0.1667, 0.1084], ["N", 0.1667, 0.6667, 0.1217], ["N", 0.3333, 1.0, 0.1217], ["N", 0.1667, 0.1667, 0.1217], ["N", 0.3333, 0.5, 0.1217], ["N", 0.5, 0.8333, 0.1217], ["N", 0.5, 0.3333, 0.1217], ["N", 0.6667, 0.6667, 0.1217], ["N", 0.8333, 1.0, 0.1217], ["N", 0.6667, 0.1667, 0.1217], ["N", 0.8333, 0.5, 0.1217], ["N", 0.0, 0.8333, 0.1217], ["N", 1.0, 0.3333, 0.1217], ["Ga", 0.1667, 0.6667, 0.1626], ["Ga", 0.3333, 1.0, 0.1626], ["Ga", 0.1667, 0.1667, 0.1626], ["Ga", 0.3333, 0.5, 0.1626], ["Ga", 0.5, 0.8333, 0.1626], ["Ga", 0.5, 0.3333, 0.1626], ["Ga", 0.6667, 0.6667, 0.1626], ["Ga", 0.8333, 1.0, 0.1626], ["Ga", 0.6667, 0.1667, 0.1626], ["Ga", 0.8333, 0.5, 0.1626], ["Ga", 0.0, 0.8333, 0.1626], ["Ga", 1.0, 0.3333, 0.1626], ["N", 0.0, 0.5, 0.1759], ["N", 0.1667, 0.8333, 0.1759], ["N", 0.0, 0.0, 0.1759], ["N", 0.1667, 0.3333, 0.1759], ["N", 0.3333, 0.6667, 0.1759], ["N", 0.3333, 0.1667, 0.1759], ["N", 0.5, 0.5, 0.1759], ["N", 0.6667, 0.8333, 0.1759], ["N", 0.5, 0.0, 0.1759], ["N", 0.6667, 0.3333, 0.1759], ["N", 0.8333, 0.6667, 0.1759], ["N", 0.8333, 0.1667, 0.1759], ["Ga", 0.0, 0.5, 0.2168], ["Ga", 0.1667, 0.8333, 0.2168], ["Ga", 0.0, 0.0, 0.2168], ["Ga", 0.1667, 0.3333, 0.2168], ["Ga", 0.3333, 0.6667, 0.2168], ["Ga", 0.3333, 0.1667, 0.2168], ["Ga", 0.5, 0.5, 0.2168], ["Ga", 0.6667, 0.8333, 0.2168], ["Ga", 0.5, 0.0, 0.2168], ["Ga", 0.6667, 0.3333, 0.2168], ["Ga", 0.8333, 0.6667, 0.2168], ["Ga", 0.8333, 0.1667, 0.2168], ["N", 0.1667, 0.6667, 0.2301], ["N", 0.3333, 1.0, 0.2301], ["N", 0.1667, 0.1667, 0.2301], ["N", 0.3333, 0.5, 0.2301], ["N", 0.5, 0.8333, 0.2301], ["N", 0.5, 0.3333, 0.2301], ["N", 0.6667, 0.6667, 0.2301], ["N", 0.8333, 1.0, 0.2301], ["N", 0.6667, 0.1667, 0.2301], ["N", 0.8333, 0.5, 0.2301], ["N", 0.0, 0.8333, 0.2301], ["N", 1.0, 0.3333, 0.2301], ["H", 0.3333, 1.0, 0.2514], ["H", 0.1667, 0.1667, 0.2514], ["H", 0.3333, 0.5, 0.2514], ["H", 0.5, 0.8333, 0.2514], ["H", 0.6667, 0.6667, 0.2514], ["H", 0.6667, 0.1667, 0.2514], ["H", 0.8333, 0.5, 0.2514], ["H", 0.0, 0.8333, 0.2514], ["H", 1.0, 0.3333, 0.2514], ["O", 0.8598, 0.8585, 0.677], ["O", 0.4723, 0.152, 0.6618], ["O", 0.1062, 0.4933, 0.6741], ["O", 0.0171, 0.4983, 0.6258], ["O", 0.6987, 0.672, 0.9196], ["O", 0.8198, 0.9397, 0.8691], ["O", 0.1378, 0.1498, 0.7202], ["Nb", 0.5382, 0.6709, 0.9405], ["O", 0.5947, 0.0387, 0.6801], ["Nb", 0.6455, 0.1552, 0.6461], ["O", 0.1172, 0.315, 0.6252], ["O", 0.821, 0.6284, 0.9633], ["Nb", 0.5692, 0.308, 0.8747], ["O", 0.0832, 0.0652, 0.8512], ["O", 0.825, 0.1812, 0.9637], ["O", 0.6259, 0.3034, 0.6246], ["O", 0.243, 0.724, 0.9149], ["Nb", 0.3115, 0.9855, 0.9389], ["O", 0.4426, 0.9012, 0.8594], ["Zr", 0.4399, 0.0814, 0.7527], ["O", 0.1526, 0.7839, 0.6236], ["O", 0.612, 0.1926, 0.839], ["O", 0.4373, 0.4855, 0.8016], ["Nb", 0.548, 0.0086, 0.8251], ["O", 0.3978, 0.1488, 0.7133], ["Nb", 0.7295, 0.3937, 0.8193], ["O", 0.6709, 0.3285, 0.9576], ["O", 0.1609, 0.3639, 0.9608], ["O", 0.8257, 0.1968, 0.6241], ["O", 0.1933, 0.8452, 0.9623], ["Nb", 0.4902, 0.4072, 0.7736], ["O", 0.0449, 0.5493, 0.8711], ["O", 0.2259, 0.9288, 0.7576], ["O", 0.3577, 0.6535, 0.9639], ["O", 0.5039, 0.0269, 0.9634], ["O", 0.7144, 0.0114, 0.8225], ["O", 0.5724, 0.4153, 0.9047], ["O", 0.954, 0.8454, 0.7311], ["O", 0.5449, 0.0098, 0.6215], ["O", 0.8627, 0.5018, 0.9162], ["Zr", 0.9189, 0.1003, 0.839], ["Nb", 0.3856, 0.9875, 0.6896], ["O", 0.1154, 0.4653, 0.7644], ["O", 0.5958, 0.8198, 0.9045], ["O", 0.9337, 0.2559, 0.8581], ["O", 0.6714, 0.2427, 0.8994], ["O", 0.5593, 0.4011, 0.8411], ["Nb", 0.7367, 0.7619, 0.8816], ["O", 0.3934, 0.8045, 0.8101], ["O", 0.2352, 0.5029, 0.8238], ["O", 0.3559, 0.6479, 0.8641], ["O", 0.6463, 0.3938, 0.784], ["O", 0.637, 0.1803, 0.7377], ["Nb", 0.4498, 0.3065, 0.6426], ["Zr", 0.3308, 0.2963, 0.7161], ["O", 0.3045, 0.3311, 0.8666], ["Zr", 0.666, 0.1428, 0.9361], ["Nb", 0.2629, 0.6995, 0.8354], ["O", 0.109, 0.172, 0.9066], ["Nb", 0.9944, 0.3143, 0.6521], ["O", 0.505, 0.4711, 0.623], ["O", 0.3652, 0.2246, 0.7642], ["O", 0.9748, 0.1735, 0.6755], ["O", 0.4945, 0.4701, 0.7384], ["O", 0.1022, 0.6525, 0.7243], ["O", 0.8037, 0.0271, 0.7236], ["Nb", 0.0626, 0.4138, 0.801], ["O", 0.5274, 0.5196, 0.9608], ["O", 0.6391, 0.8265, 0.9627], ["O", 0.8341, 0.6785, 0.624], ["O", 0.1607, 0.7965, 0.8474], ["O", 0.4127, 0.9273, 0.7232], ["O", 0.2508, 0.4414, 0.7166], ["O", 0.0595, 0.546, 0.9633], ["O", 0.599, 0.6562, 0.8572], ["O", 0.9871, 0.984, 0.6221], ["Nb", 0.1871, 0.6627, 0.6447], ["O", 0.3838, 0.3381, 0.6757], ["O", 0.3801, 0.6024, 0.9158], ["O", 0.3173, 0.653, 0.6233], ["O", 0.5044, 0.0582, 0.7911], ["O", 0.994, 0.049, 0.9619], ["Zr", 0.9517, 0.0059, 0.7075], ["O", 0.8371, 0.167, 0.913], ["Nb", 0.1892, 0.5576, 0.9381], ["Zr", 0.0038, 0.1984, 0.9387], ["O", 0.8443, 0.5883, 0.82], ["O", 0.2124, 1.0, 0.9091], ["O", 0.3352, 0.1379, 0.9597], ["O", 0.6841, 0.8341, 0.6236], ["O", 0.4651, 0.9737, 0.9146], ["Nb", 0.9759, 0.6444, 0.8515], ["O", 0.8617, 0.3512, 0.8051], ["O", 0.3047, 0.8088, 0.6705], ["O", 0.18, 0.9225, 0.6953], ["O", 0.7893, 0.4246, 0.8603], ["O", 0.0783, 0.5917, 0.8166], ["Nb", 0.1134, 0.4826, 0.7225], ["O", 0.8048, 0.2817, 0.6706], ["O", 0.3086, 0.1786, 0.6213], ["O", 0.0298, 0.2327, 0.8062], ["O", 0.3946, 0.1537, 0.8742], ["Nb", 0.1112, 0.8296, 0.729], ["Zr", 0.4077, 0.4952, 0.8435], ["Nb", 0.8382, 0.8351, 0.6391], ["O", 0.8817, 0.72, 0.8731], ["Nb", 0.7258, 0.5027, 0.9353], ["O", 0.941, 0.3344, 0.7207], ["Zr", 0.7539, 0.164, 0.7101], ["Nb", 0.2068, 0.1381, 0.8803], ["O", 0.0695, 0.4072, 0.9148], ["Zr", 0.8943, 0.3525, 0.8891], ["Nb", 0.4201, 0.7985, 0.8949]]}, "definitions": "The barrier for holes is the channel's valence edge less the insulator's, and that for electrons is the insulator's conduction edge less the channel's. By our own rule, the glass's valence edge passes over one filled level for every 20 anions, which in oxides usually puts it 0.2 to 0.7 eV under the highest, and with nitrogen can put it further. Its conduction edge passes over up to as many empty levels that are spread over fewer than ten atoms.", "run_times": ["r²SCAN and HSE06 on the channel's crystal (4 atoms): 11 s on 16 vCPUs (Intel Xeon).", "melt, quench and vibrations of the glass with PET-MAD, 6 runs (97 atoms): 950 to 1,126 s each on 4 vCPUs (Intel Xeon).", "r²SCAN relaxation of the glass in the DFT code, 6 runs (97 atoms): 210 to 1,498 s each on 16 vCPUs (AMD EPYC, Intel Xeon).", "levels of the glass in the DFT code, once with HSE06 and twice with dielectric-dependent PBE0, 6 runs (97 atoms): 181 to 534 s each on 16 vCPUs (AMD EPYC, Intel Xeon).", "melt and quench of the insulator on the channel with PET-MAD, 10 runs (281 atoms): 799 to 6,387 s each on 16 vCPUs (AMD EPYC, Intel Xeon).", "r²SCAN relaxation of the stack in the DFT code, 10 runs (371 atoms): 450 to 1,411 s each on 16 vCPUs (AMD EPYC, Intel Xeon)."]}